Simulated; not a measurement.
{"formula": "SrB2O4", "space_group": "Pbcn", "property": "point defect", "of": {"defect": "La on Sr's site"}, "method": {"name": "r²SCAN supercell at one k-point, searched from several starting structures in PBEsol, corrected for its size, and set against HSE06's band edges", "program": "VASP 6.6.1, with our DFT code for the band edges and the permittivity, and pydefect 0.10.1 for the correction"}, "notes": ["Charges from +1 to −1 were calculated, in a supercell of 112 atoms whose images lie 10.9 Å apart. There, at one mean-value k-point, away from Γ, VASP relaxed twelve defect structures with PBEsol, and then, with r²SCAN, the best at each charge that the defect held. A relaxation stops, often at its first step in the second functional, once it is predicted to gain under 4 meV more in the first or 8 meV in the second, and that gain is counted. One that runs out of steps may have up to 50 meV left. The size correction (after Kumagai and Oba) uses a static permittivity of 5.4 to 7.4 by axis.", "This La has its usual valence at a charge of +1, so at −1 the last electrons may be trapped on the host's atoms beside it. Only the nearest neighbours are listed, so longer bonds may be left out.", "The remaining notes are on the crystal's structure and ground state.", "A real form can lie above another if it is made at high pressure or temperature. DFT can also misrank two forms, as r²SCAN puts rutile above anatase, and hcp Co above bcc.", "The gap in r²SCAN is typically 20 to 30% too narrow, by our tests."], "caution": "Some of these results are doubtful; see the notes after them.", "structure": {"cell": {"a": 12.033, "b": 4.343, "c": 6.583}, "sites": [["Sr", "4c", 0, 0.2382, 0.25], ["B", "8d", 0.1943, 0.3305, 0.6262], ["O", "8d", 0.091, 0.2364, 0.5944], ["O", "8d", 0.2112, 0.3503, 0.1471]], "relaxed_in": "r²SCAN", "starting_structure": "a measured one from the Crystallography Open Database"}, "values": {"stable_charges": null, "transition_levels": null, "formation_energy_with_fermi_level_at_valence_band_top_eV": null, "formation_energy_with_fermi_level_in_mid_gap_eV": null}, "ground_state": {"method": "r²SCAN", "program": "our DFT code", "energy_above_hull_meV_per_atom": 7, "magnetic_order": "none"}, "notes_on_the_results": {"notes": ["The band edges are HSE06's, by our DFT code, 6.8 eV apart. Aligned by the mean electrostatic potential, HSE06's valence-band top lies 0.86 eV below r²SCAN's, and its conduction-band bottom 0.35 eV above r²SCAN's, whose gap is 5.62 eV with the supercell's settings. Unless it is said below, a deep level stays put while those edges move, so its depth changes by that edge's shift.", "The defect's levels aren't settled, since at a charge of 0 and −1 a run didn't finish or didn't settle.", "The study goes on without counting those runs of the defect, so none of the numbers below is settled. As the Fermi level rises through the gap, the defect's charge goes from +1 to −1. (+1/−1) lies 5.75 eV above the valence-band top and 1.08 eV below the conduction-band bottom. It takes more than one electron at once (negative U), and there the charge 0 lies 0.26 eV higher. A missing state could only deepen the donor level.", "At a charge of +1, it has 8 O at 2.41 to 2.66 Å, where Sr had 8 O at 2.52 to 2.73 Å. At a charge of −1, it has 8 O at 2.29 to 2.77 Å and 2 B at 2.66 to 2.78 Å, where Sr had 8 O at 2.52 to 2.73 Å, and one B atom has moved 0.9 Å towards the defect's site.", "Formation energy, not settled: −0.54 eV with the Fermi level in mid-gap (−3.95 eV at the valence-band top and 0.71 eV at the conduction-band bottom), under the conditions of growth that favour the defect most, with chemical potentials, counted from the elements at 0 K, of −3.44 eV for La and −2.58 eV for Sr, in equilibrium with solid SrB₄O₇ from the Materials Project, solid LaBO₃ from the Materials Project and solid Sr₃LaB₂₄ (structure by analogy). Where the energy is below zero, the defect would form until it had moved the Fermi level.", "At a charge of −1 the defect can capture a hole from the valence-band top, which frees 5.49 eV. Its luminescence isn't settled, since its levels aren't, so these numbers are only for information. The atoms then move, by 6.4 amu^½ Å in mass-weighted distance, and give 2.64 eV to phonons, so the emission peaks at 2.84 eV. Of that relaxation, 0.35 eV is the correction for the cell's size, mostly for the ions' polarisation beyond it. The motion and its forces are only those within the cell. By the forces that set off that motion, the phonons' mean energy is 87 meV, and so the Huang–Rhys factor is 30. That makes the band 1.13 eV wide at half its height in the cold, and 1.17 eV at 300 K. The two states' parabolas cross 0.77 eV up, which is the classical barrier to capture without light. Any error in HSE06's gap passes into these energies. This capture is at the level (0/−1), 5.49 eV above the valence-band top and 1.35 eV below the conduction-band bottom. That isn't among the levels above, since the state at a charge of 0 misses being stable by 0.26 eV where it comes nearest. In that state, with one unpaired electron and 66% of the atoms' spin on one B and one La, it has 8 O at 2.41 to 2.77 Å, where Sr had 8 O at 2.52 to 2.73 Å.", "At a charge of 0 and −1 at least one starting structure didn't settle, or rearranged the whole cell, and is left out. Where La has a partly filled d or f shell, its levels are less sure, since r²SCAN misplaces such a shell.", "The remaining notes are on the crystal's structure and ground state.", "The crystal lies 7 meV per atom above another structure of this formula, one built by analogy with a form of SrB₂S₄, in space group P2_1/c."], "on_the_method": {"known_error": "Twenty donors' levels were 0.15 eV from measured ones on average, but the seven deeper than 0.1 eV were 0.4 off and the worst 1.4; formation energies were 0.5 eV off for Schottky and Frenkel pairs, nearly all in halides, and a like calculation of neutral oxygen vacancies was 0.8 eV off."}}, "run_times": {"this_property": ["Our DFT code, r²SCAN single point (28 atoms, 24 k-points): 12 s on 4 vCPUs (Intel Xeon 6975P-C).", "Our DFT code, HSE06 single point with band energies (28 atoms, 30 k-points, bands at 1 k-point): 88 s on 16 vCPUs (AMD EPYC).", "Our DFT code, r²SCAN single point with band energies (28 atoms, 64 k-points, bands at 4 k-points): 18 s on 4 vCPUs (AMD EPYC).", "Our DFT code, r²SCAN DFPT Γ-point phonons, permittivity and Born charges with their ground state (28 atoms, 24 k-points, further k-points of its own for the field's response): 5 s on one H100 GPU.", "pydefect, finite-size charge corrections, 11 runs: 2 to 3 s each on 4 vCPUs, summing to 28 s.", "Its runs, timed or not, include those on the perfect crystal, and any on an element, but not those behind its hull of competing phases."]}}